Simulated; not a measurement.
{"formula": "BaB2Se4", "space_group": "Cc", "property": "point defect", "of": {"defect": "N on Se's site", "site": ["Se", "4a", 0.3088, 0.0475, 0.7906]}, "method": {"name": "HSE06 supercell at one k-point, with the atoms held where r²SCAN+rVV10 left them after a search in PBEsol, and corrected for its size", "program": "VASP 6.6.1, with our DFT code for the band gap and the permittivities, and pydefect 0.10.1 for the correction", "known_error": "Only two deep acceptors' levels were checked, which were 0.06 and 0.13 eV deeper than measured; it binds localised holes less deeply than our study in r²SCAN, by up to 2 eV in the widest gaps."}, "notes": ["Only the nearest neighbours are listed, so longer bonds may be left out.", "The remaining notes are on the crystal's structure and ground state.", "The gap in r²SCAN+rVV10 is typically 20 to 30% too narrow, by our tests."], "caution": "Some of these results are doubtful; see the notes after them.", "values": {"host_band_gap_eV": 2.92, "stable_charges": [1, 0, -1], "further_charges_may_be_stable": true, "transition_levels": [{"charges": "+1/0", "above_valence_band_eV": 0.23, "below_conduction_band_eV": 2.69}, {"charges": "0/-1", "above_valence_band_eV": 0.78, "below_conduction_band_eV": 2.15}]}, "structure": {"cell": {"a": 6.927, "b": 16.517, "c": 6.38, "beta": 112.34}, "sites": [["Ba", "4a", 0, 0.1556, 0], ["B", "4a", 0.0821, 0.4798, 0.9101], ["B", "4a", 0.3109, 0.1352, 0.588], ["Se", "4a", 0.105, 0.2191, 0.5301], ["Se", "4a", 0.2712, 0.4854, 0.7311], ["Se", "4a", 0.3088, 0.0475, 0.7906], ["Se", "4a", 0.4904, 0.1399, 0.4133]], "relaxed_in": "r²SCAN+rVV10", "starting_structure": "a guess, made by putting other elements into another crystal's structure, and relaxing or resizing it with learned potentials"}, "ground_state": {"method": "r²SCAN+rVV10", "program": "our DFT code", "energy_above_hull_meV_per_atom": 0, "magnetic_order": "none"}, "notes_on_the_results": {"notes": ["Charges from +1 to −1 were calculated, in a supercell of 56 atoms whose images lie 11.7 Å apart. There, at one mean-value k-point, away from Γ, VASP relaxed eleven defect structures with PBEsol, and then, with r²SCAN+rVV10, the best at each charge that the defect held. A relaxation stops, often at its first step in the second functional, once it is predicted to gain under 4 meV more in the first or 8 meV in the second, and that gain is counted. One that runs out of steps may have up to 50 meV left. The size correction (after Kumagai and Oba) uses a static permittivity of 9.0 to 10.7 by axis. Of three sites it is on the one that is lowest at a charge of −1, by 0.49 and 1.73 eV in PBEsol. Its other charges were started only there, and on another site its levels may differ. Of the four sites that Se has, only three were calculated.", "VASP then ran HSE06 on four of the defect's structures and on the perfect cell, with the atoms held. Those are the states that were stable in r²SCAN or might become so, and the hybrid hasn't tested any other charge. The valence-band top is the perfect cell's highest level, moved by r²SCAN's step from its k-point to the true top, and the gap of 2.9 eV is HSE06's by our DFT code.", "As the Fermi level rises through the gap, the defect's charge goes from +1 to 0, then −1. (+1/0) lies 0.23 eV above the valence-band top and 2.69 eV below the conduction-band bottom. (0/−1) lies 0.78 eV above the valence-band top and 2.15 eV below the conduction-band bottom.", "Counting from the valence-band top, the study from r²SCAN+rVV10's energies, in the same gap, has (0/−1) at 0.95 eV. That study's energy at a charge of 0 isn't plain r²SCAN's, whose self-interaction tends to spread a carrier. The trapped hole's energy is taken from its orbital, as calculated in the same structure without that carrier.", "At a charge of −1, it has 2 B at 1.37 to 1.43 Å, where Se had 2 B at 1.95 to 2.08 Å, and lies 0.6 Å off the site, and one Ba atom has moved 0.8 Å towards the defect's site. At a charge of 0, with one unpaired electron and 46% of the atoms' spin on one N, it has 2 B at 1.34 to 1.42 Å, where Se had 2 B at 1.95 to 2.08 Å, and lies 0.8 Å off the site. At a charge of +1, it has 2 B at 1.35 to 1.43 Å, where Se had 2 B at 1.95 to 2.08 Å, and lies 0.4 Å off the site, and one Se atom has moved 0.8 Å off its site, and two Se have formed a bond of 2.46 Å.", "With self-interaction taken out, the study in r²SCAN traps a hole 0.95 eV from the valence-band top, at a charge of 0. Methods can differ by half an eV or more on such a carrier, even on one structure.", "No starting structure put a second hole into the first one's distortion, so a state with two may lie lower than any here, which would deepen its level or add one.", "HSE06 often makes so wide a gap too narrow, by a few tenths of an eV or, in the widest, by over 2 eV, so levels may lie further from one edge or both than is given, and one just inside the true gap may be missed."]}, "run_times": {"this_property": ["Our DFT code, r²SCAN single point, 2 runs (14 atoms): 16 s (32 k-points) and 33 s (120 k-points) on 4 vCPUs (AMD EPYC).", "Our DFT code, r²SCAN single point with band energies (14 atoms, 32 k-points, bands at 80 k-points): 21 s on 16 vCPUs (AMD EPYC).", "Our DFT code, r²SCAN single point with band energies, 2 runs (14 atoms, 32 k-points): 22 s (bands at 15 k-points) and 26 s (bands at 25 k-points) on 4 vCPUs (AMD EPYC).", "Our DFT code, HSE06 single point with band energies (14 atoms, 32 k-points, bands at 3 k-points): 2.9 min on 16 vCPUs (AMD EPYC).", "Our DFT code, r²SCAN single point with band energies (14 atoms, 60 k-points, bands at 4 k-points): 22 s on 4 vCPUs (AMD EPYC).", "Our DFT code, r²SCAN DFPT Γ-point phonons, permittivity and Born charges with their ground state (14 atoms, 48 k-points, further k-points of its own for the field's response): 75 s on 16 vCPUs (AMD EPYC).", "pydefect, finite-size charge corrections, 21 runs: 2 to 4 s each on 4 vCPUs, summing to 55 s.", "Its runs, timed or not, include those on the perfect crystal, and the semilocal search for the defect's structures."]}}